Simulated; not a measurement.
{"title": "A matched pair for the selective deposition of Ru: Ru(EtCp)₂, with HexSH as the inhibitor, on Ru(0001) and on Si₃N₄", "precursor": "Ru(EtCp)₂ [bis(ethylcyclopentadienyl)ruthenium]", "inhibitor": "HexSH [hexanethiol]", "co-reactant": "H₂ [hydrogen]", "series": ["Selective deposition: Ru(EtCp)₂ [bis(ethylcyclopentadienyl)ruthenium], after each inhibitor, on two surfaces. The first is bare Ru(0001), and the second is amorphous Si₃N₄ with 4.3 NH₂ and 4.3 NH per nm²"], "method": "Plane-wave PAW DFT, on periodic slabs. Learned potentials quenched any glass and proposed the poses and paths, and r²SCAN+rVV10 refined the lowest, so it gives the structures, bond lengths and charges. The other functionals' energies are single points on those structures, with hybrids only where the slab has a gap. A lower pose or path may exist, and only a few sorts of first reaction were searched. On a layer those were up to three sorts at what is left of the surface, and one attack on the inhibitor.", "known_errors": "Such calculations failed our test of whether they predict a measured selectivity. A kinetic rule, which we fixed beforehand, turned their energies into a call of growth on one surface, on the other, or with no selectivity. It was right for 22 of 50 published cases (44%), where always saying “no selectivity” is right for 25. Of the 25 selective cases it got 6 and had 3 backwards, and it called 9 of the other 25 selective. Where all the functionals agreed it was right for 19 of 38. On 24 further cases it got 11, as does that same guess. This tests the slabs, the energies and that rule together, and says nothing of any one energy's accuracy. The simpler comparisons of rates that are given here weren't tested themselves, and neither they nor the methods' agreement should be read as a forecast of whether or where a film grows. Each surface is one small, ideal patch, which is taken to stay as it is. A rate is that of the most reactive site that was found, however scarce, so a face with few such sites can seem as reactive as one with many. Steps, grain boundaries, dirt, later reactions, the precursor's decomposition in the gas and the growth of nuclei are left out, so a ratio of first steps' rates isn't a film's selectivity. This method's transition states missed our check against measurements: r²SCAN+rVV10 put 18 of 19, mostly of small molecules on silicon and metals, lower against the gas than experiments do, and was off by 0.38 eV on average (76% of their mean size, or 3.7 decades in a rate at 250 °C), and rev-vdW-DF2 by 0.30 eV (59%). A second check judged r²SCAN+rVV10's mean errors by pass marks that we fixed beforehand. Its measurements are mostly of small molecules, and its desorptions mostly of weakly bound ones, near 200 K. The 55 free-energy barriers to desorption from metals were 22% off, mostly too high, which passes, but is no better than guessing one value for all (rev-vdW-DF2 was 30% off, mostly too low, and misses). Without Au and Ag r²SCAN+rVV10's error is 32%, which would miss. The 31 on bare oxides and graphite were 18% off, which passes (rev-vdW-DF2 was 29% off, and misses). The 20 prefactors of desorption were 1.5 decades off, mostly too high, which only just passes, but is no better than guessing one value for all. The 16 free-energy barriers to a first reaction on metals were 26% off, mostly too low, which misses (rev-vdW-DF2 was 26% off, mostly too low, and misses). The 14 free-energy barriers to a layer's decomposition on metals were 51% off, mostly too high, which misses, and is no better than guessing one value for all (rev-vdW-DF2 was 50% off, and misses). The worst was four times too high, in a perfect layer that left its fragments no free site, and 3 more layers gave no value. The 10 chances that a precursor reacts at a collision were 4.2 decades off, too high in 8, which misses, and is no better than guessing one value for all (rev-vdW-DF2 was 4.0 decades off, too high in 8, and misses). About half of those references are our estimates from the dose that saturates a face, whereas the calculation is for its best site. The 12 chances that H₂ or CH₄ reacts at a collision with a metal were 1.6 decades off, too high in 12, which passes (rev-vdW-DF2 was 1.0 decades off, too high in 10, and passes). The 43 full layers' densities were 27% off, which misses. On metals the outcome was right for 42 of 43 molecules that react on heating, and 18 of 27 that leave whole, which misses. Another 5 of its slowest cases hadn't ended. No rate was checked for a precursor of Mo, Ru or Hf, on a native oxide, or for any precursor on a layer. The Si₃N₄ slab isn't in its lowest form. The values here count from the slab as it was prepared, unless they say otherwise.", "definitions": "Energies are electronic ones, in eV, with no zero-point term. A binding energy, a top and a reaction energy count from the surface and the molecule apart, and are negative where they lie lower. A reaction's top is its highest saddle, or what stands in for one, and its products may lie higher still. Its barrier is that top above the whole molecule's bound state, as it's given. No barrier was searched between that state and the gas or a path's start, so the desorption barrier is taken as the binding's size. A reaction's values are those of the site where its path was followed, and its product may lie lower at another. A table of the fastest reaction's rates takes each method's own fastest at each temperature. But on a layer each reaction's way in from the gas was followed too, and gives the top where it's the harder step. A layer's loss counts from the intact layer, with any co-reactant apart. It's that of one of the better-held molecules, so a weaker one may go sooner, and the last ones later. A method that has no value for it is given r²SCAN+rVV10's in the fates. Those and the uptakes are a freshly dosed layer's, before any co-reactant. A star marks what is bound to the surface, and ·H a molecule or ligand that has taken up a hydrogen.", "rates": {"about": "Rates are by transition-state theory, from each named method's energies on r²SCAN+rVV10's structures, with a value for each temperature. The spread is the range of the methods' logarithms. rev-vdW-DF2 and optB88-vdW are close kin, so their agreement shows little. Gases are ideal, with their translation, rigid rotation, symmetry number and spin. Calculated vibrations are r²SCAN+rVV10's harmonic ones, of the whole molecule and of the surface's light atoms that it engages. A small imaginary one counts as real, and any under 50 cm⁻¹ is raised to that. Estimated vibrations come from a rule of ours, which turns a gas's rigid motions into soft vibrations and is fitted to calculated ones, so their prefactors are only typical ones. On 919 calculated states, most of them outside that fit, it misses the free energy's thermal part by 12% on average (about 13-fold in a rate at 280 °C), and by far more with bulky ligands, so it's shifted to match a like calculated state where there is one. For a bulky precursor that is bonded or reacting on an insulator's layer, that shift instead comes from fits of ours to how tightly its structure is held, made on about 4,000 calculated states. With each face left out in turn, they miss those states' thermal part by 5% on average (about threefold in a rate at 250 °C). They're less sure in the most crowded states, and at a top that is no saddle. On a conductor's layer the same fits are used, and are less sure, since they were made on insulators. They're corrected there by half of their mean miss on the clean face, for that precursor or else for others. Every site is taken to cover 0.2 nm², to match the calculated one, to ignore its neighbours and to trap each molecule that strikes it while it's empty. Desorption follows from that by detailed balance. “At once” marks a constant over kT/h, about 10¹³ s⁻¹, where this theory fails and no spread is given. A reaction's rate is how fast an unreacted site is converted for good, if that were its only reaction. A product can fall back until its by-product leaves, or until a further step uses it up, which is assumed to take a second. Only the time that a site spends unreacted is counted, so a rate can exceed that step's. A reaction with no barrier, whose product lies below the bound molecule, is taken straight from the gas, with no wait as that molecule, so its rate is an upper limit. A layer's group that leaves as a molecule counts as lost only once it's in the gas. An H atom that splits off an arriving molecule on a metal is assumed not to return. The rate includes the wait for a molecule, so it can't exceed the collisions, and methods that all reach that limit may still differ on the barrier. Tunnelling, other conformers and a weakly bound molecule's free gliding are left out, so the spread isn't the whole error. These are single steps on an ideal face, and not rates of growth.", "celsius": [150, 250, 350], "pressures_Pa": {"precursor": 10, "inhibitor": 100, "co-reactant": 100}}, "surfaces": {"Ru(0001)": {"is": "bare Ru(0001)", "work_function_eV": {"r²SCAN+rVV10": 5.15}}, "Si₃N₄": {"is": "amorphous Si₃N₄ with 4.3 NH₂ and 4.3 NH per nm²", "note": "This is one patch of 1.2 nm² of one glass, whose sites differ from each other and from other patches'. Its top has tetrahedra that share an edge, which may be unusually reactive.", "slab's_band_edges_from_the_vacuum_eV": {"r²SCAN+rVV10": {"highest_filled": -4.53, "lowest_empty": -0.76}, "HSE06-D3(BJ)": {"highest_filled": -5.15, "lowest_empty": -0.75}}}}, "precursor_on_the_clean_surfaces": {"Ru(0001)": {"doubts": ["Some of these results are doubtful; see the notes after them."], "whole_molecule": {"held_by": "3 bonds between its Ru and the face's Ru and 5 bonds between its C and the face's Ru", "shortest_distances_Å": {"its Ru to the face's Ru": 2.56, "its C to the face's Ru": 2.14}, "its_most_stretched_bond": "Ru–C, by 114%", "bader_charge_of_the_bound_molecule_e": -0.38, "binding_energy_eV": {"r²SCAN+rVV10": -3.15, "rev-vdW-DF2": -2.7, "optB88-vdW": -2.62, "spread": "0.53 eV (17%)"}, "vibrations": "calculated", "desorption": {"log10_prefactor_per_second_at_250_C": 18.1, "log10_rate_constant_per_second": {"r²SCAN+rVV10": [-20.3, -13.0, -8.0], "rev-vdW-DF2": [-15.0, -8.6, -4.3], "optB88-vdW": [-14.0, -7.9, -3.7], "spread": [6.3, 5.1, 4.3]}}}, "fastest_reaction_by_r²SCAN+rVV10_at_250_C": {"equation": "Ru(EtCp)₂ → C₁₄H₁₇Ru* + H*, by C–H scission", "doubts": ["Its top is the highest structure on the lowest way through all that DFT's search calculated, and may be no true saddle.", "Some of these results are doubtful; see the notes after them."], "sort": "scission of one of its C–H bonds", "lengths_at_its_top_Å": {"C–H, parting": 1.44}, "bader_charge_of_the_gas's_atoms_at_its_end_e": -0.59, "reaction_energy_eV": {"r²SCAN+rVV10": -3.94, "rev-vdW-DF2": -3.44, "optB88-vdW": -3.31, "spread": "0.63 eV (16%)"}, "vibrations": "calculated", "log10_prefactor_per_second_at_250_C": 13.0, "notes_on_the_results": {"doubts": ["An approximate top stands in for its transition state, so its rate is rough.", "On its path the molecule comes near its periodic image, so the values include that contact."]}}, "other_reactions": [{"equation": "Ru(EtCp)₂ → Ru(EtCp)* + EtCp*", "no_result": "DFT followed it, but its top, its product or its rate was unsound, so its values are left out. As calculated it wasn't clearly faster than those that are given, though it might be."}], "notes_on_the_results": {"doubts": ["The bound molecule comes within 2.3 Å of its periodic image, so its energy includes that contact.", "The bound molecule has a bond far longer than in the gas (Ru–C, by 114%), so it's only loosely called whole. Its binding, and the barriers that count from it, are those of a molecule that has already opened or partly come apart."]}}, "Si₃N₄": {"cell": "1.16 nm², 105 atoms before the gas, 1×1 k-points and 510 eV", "doubts": ["Some of these results are doubtful; see the notes after them."], "whole_molecule": {"held_by": "no bond or hydrogen bond, going by distances", "shortest_distances_Å": {"its H to the face's Si": 2.65}, "bader_charge_of_the_bound_molecule_e": -0.01, "binding_energy_eV": {"r²SCAN+rVV10": -0.91, "rev-vdW-DF2": -0.8, "optB88-vdW": -1.08, "HSE06-D3(BJ)": -1.05, "ωB97M-V": -1.04, "spread": "0.28 eV (31%)"}, "vibrations": "calculated", "desorption": {"log10_prefactor_per_second_at_250_C": 17.6, "log10_rate_constant_per_second": {"r²SCAN+rVV10": [8.0, 9.8, 11.0], "rev-vdW-DF2": [9.3, 10.9, 12.0], "optB88-vdW": [6.0, 8.2, 9.7], "HSE06-D3(BJ)": [6.3, 8.5, 9.9], "ωB97M-V": [6.5, 8.6, 10.0], "spread": [3.3, 2.7, 2.3]}}}, "fastest_reaction_by_r²SCAN+rVV10_at_250_C": {"equation": "N–H* + Ru(EtCp)₂ → N–Ru(EtCp)* + EtCpH", "doubts": ["Some of these results are doubtful; see the notes after them."], "sort": "exchange of its EtCp with the face's N–H", "lengths_at_its_top_Å": {"N–H, parting": 1.43, "H–C, forming": 1.29, "Ru–N, forming": 2.11}, "reaction_energy_with_the_by_product_in_the_gas_eV": {"r²SCAN+rVV10": 1.74, "rev-vdW-DF2": 1.67, "optB88-vdW": 1.47, "HSE06-D3(BJ)": 1.69, "ωB97M-V": 1.82, "spread": "0.35 eV (20%)"}, "desorption_barrier_of_the_by_product_eV": {"r²SCAN+rVV10": 0.66, "rev-vdW-DF2": 0.56, "optB88-vdW": 0.74, "HSE06-D3(BJ)": 0.54, "ωB97M-V": 0.48, "spread": "0.26 eV (39%)"}, "vibrations": "calculated", "log10_prefactor_per_second_at_250_C": 12.3, "notes_on_the_results": {"doubts": ["A stretch of its way has no located saddle, and a higher one may lie there.", "A path with a saddle 0.18 eV lower was passed over, for its poorer product or its other stages."]}}, "notes_on_the_results": {"doubts": ["The bound molecule comes within 2.7 Å of its periodic image, so its energy includes that contact."]}}}, "inhibitor_on_the_clean_surfaces": {"Ru(0001)": {"whole_molecule": {"held_by": "2 bonds between its S and the face's Ru", "shortest_distances_Å": {"its S to the face's Ru": 2.3}, "bader_charge_of_the_bound_molecule_e": -0.03, "binding_energy_eV": {"r²SCAN+rVV10": -2.33, "rev-vdW-DF2": -1.97, "optB88-vdW": -1.95, "spread": "0.38 eV (16%)"}, "vibrations": "calculated", "desorption": {"log10_prefactor_per_second_at_250_C": 18.7, "log10_rate_constant_per_second": {"r²SCAN+rVV10": [-8.6, -3.4, 0.1], "rev-vdW-DF2": [-4.4, 0.0, 3.0], "optB88-vdW": [-4.2, 0.2, 3.2], "spread": [4.4, 3.6, 3.1]}}}, "fastest_reaction_by_r²SCAN+rVV10_at_250_C": {"equation": "HexSH → C₆H₁₃S* + H*", "doubts": ["Some of these results are doubtful; see the notes after them."], "sort": "a reaction in which its S–H bond parts", "bader_charge_of_the_gas's_atoms_at_its_end_e": -0.56, "vibrations": "calculated", "notes_on_the_results": {"doubts": ["No barrier was found on the path to its product, so its rate is an upper limit."]}}, "other_reactions": [{"equation": "HexSH → C₆H₁₃S* + H*, by S–H scission", "doubts": ["Some of these results are doubtful; see the notes after them."], "notes_on_the_results": {"doubts": ["Another proposed path, which might be lower, came to nothing in DFT."]}}, {"equation": "HexSH → C₆H₁₃S* + H*, by C–H scission", "doubts": ["Some of these results are doubtful; see the notes after them."], "notes_on_the_results": {"doubts": ["Another proposed path, which might be lower, came to nothing in DFT.", "Its reaction energy is that of a lower form of the product, to which no way was calculated."]}}]}, "Si₃N₄": {"cell": "1.16 nm², 105 atoms before the gas, 1×1 k-points and 510 eV", "whole_molecule": {"held_by": "1 hydrogen bond between its H and the face's N and 1 hydrogen bond between its S and the face's H", "shortest_distances_Å": {"its H to the face's N": 2.12, "its S to the face's H": 2.48}, "bader_charge_of_the_bound_molecule_e": -0.03, "binding_energy_eV": {"r²SCAN+rVV10": -0.86, "rev-vdW-DF2": -0.8, "optB88-vdW": -1.03, "HSE06-D3(BJ)": -1.02, "ωB97M-V": -0.9, "spread": "0.23 eV (27%)"}, "vibrations": "calculated", "desorption": {"log10_prefactor_per_second_at_250_C": 17.9, "log10_rate_constant_per_second": {"r²SCAN+rVV10": [8.8, 10.5, 11.7], "rev-vdW-DF2": [9.4, 11.1, 12.1], "optB88-vdW": [6.8, 8.9, 10.3], "HSE06-D3(BJ)": [6.9, 9.0, 10.4], "ωB97M-V": [8.2, 10.1, 11.3], "spread": [2.6, 2.2, 1.8]}}}, "fastest_reaction_by_r²SCAN+rVV10_at_250_C": {"equation": "NH₂* + HexSH → C₆H₁₃S* + NH₃", "sort": "condensation of its S–H with the face's N–H group", "lengths_at_its_top_Å": {"S–H, parting": 2.35, "H–N, forming": 1.02, "Si–S, forming": 2.83}, "reaction_energy_with_the_by_product_in_the_gas_eV": {"r²SCAN+rVV10": -0.37, "rev-vdW-DF2": -0.38, "optB88-vdW": -0.53, "HSE06-D3(BJ)": -0.55, "ωB97M-V": -0.42, "spread": "0.18 eV (49%)"}, "desorption_barrier_of_the_by_product_eV": {"r²SCAN+rVV10": 0.55, "rev-vdW-DF2": 0.52, "optB88-vdW": 0.58, "HSE06-D3(BJ)": 0.56, "ωB97M-V": 0.54, "spread": "0.06 eV (11%)"}, "vibrations": "calculated", "log10_prefactor_per_second_at_250_C": 11.5}, "other_reactions": [{"equation": "HexSH → C₆H₁₃S* + H*, by S–H scission, opening one of the face's Si–N bonds", "notes_on_the_results": {"doubts": ["At 250 °C its product mostly falls back."]}}]}}, "inhibitor_layers": {"Ru(0001)": {"form": "a layer of C₆H₁₃S from HexSH, held by S–Ru bonds (HexSH → C₆H₁₃S* + ½ H₂)", "molecules_in_the_cell": 9, "molecules_per_nm2": 5.7, "height_Å": 10.6, "bonds_to_the_face": {"S–Ru": {"for_each_molecule": 2.9, "mean_Å": 2.37}}, "share_of_the_face_hidden_from_above": 0.99, "widest_opening_from_above_Å": 0.4, "widest_opening_with_one_missing_Å": 1.2, "energy_of_adding_the_first_eV": {"r²SCAN+rVV10": -3.2, "rev-vdW-DF2": -2.84, "optB88-vdW": -2.82, "spread": "0.38 eV (12%)"}, "loss_by_heat": {"equation": "C₆H₁₃S* → C₆H₁₃* + S*", "doubts": ["Some of these results are doubtful; see the notes after them."], "reaction_energy_eV": {"r²SCAN+rVV10": 0.09, "rev-vdW-DF2": 0.09, "optB88-vdW": 0.12, "spread": "0.03 eV"}, "vibrations": "calculated and estimated", "log10_rate_of_crossing_its_top_per_molecule_per_second": {"r²SCAN+rVV10": [4.2, 5.9, 7.1], "rev-vdW-DF2": [5.6, 7.0, 8.0], "optB88-vdW": [5.7, 7.2, 8.1], "spread": [1.5, 1.3, 1.0]}, "notes_on_the_results": {"doubts": ["By r²SCAN+rVV10 at 250 °C its product mostly falls back, so its rate of crossing is an upper limit on its decomposing by this path.", "In C₆H₁₃S* → C₆H₁₃* + S* nothing was followed to the gas. Its products were reached by no joined path, and may still lie far above their lowest places. So the molecule may decompose nearly as fast as it crosses that top.", "Its reaction energy is that of a lower form of the product, to which no way was calculated.", "The layer is crowded, in that its weakest molecule gains 0.8 eV less than a lone one in r²SCAN+rVV10. Any one molecule's loss can relieve that, so a fast loss may only thin the layer."]}}, "loss_by_H₂": {"equation": "C₆H₁₃S* + H₂ → HexSH + H*", "doubts": ["Some of these results are doubtful; see the notes after them."], "note": "In r²SCAN+rVV10 its top is crossed far faster than this, and the rate is set by the escape of what leaves.", "reaction_energy_with_the_by_product_adsorbed_eV": {"r²SCAN+rVV10": 0.8, "rev-vdW-DF2": 0.85, "optB88-vdW": 0.88, "spread": "0.08 eV (10%)"}, "reaction_energy_with_the_by_product_in_the_gas_eV": {"r²SCAN+rVV10": 2.2, "rev-vdW-DF2": 2.04, "optB88-vdW": 2.35, "spread": "0.31 eV (14%)"}, "the_same_with_the_product_settled_to_a_lower_form_which_the_rates_do_not_use_eV": {"r²SCAN+rVV10": 2.05, "rev-vdW-DF2": 1.91, "optB88-vdW": 2.22, "spread": "0.31 eV (15%)"}, "vibrations": "calculated", "notes_on_the_results": {"doubts": ["Another proposed path, which might be lower, came to nothing in DFT.", "A stretch of its way has no located saddle, and a higher one may lie there.", "This is of H₂'s binding. No bound state of the whole molecule was found.", "The layer is crowded, in that its weakest molecule gains 0.8 eV less than a lone one in r²SCAN+rVV10. Any one molecule's loss can relieve that, so a fast loss may only thin the layer."]}}}, "Si₃N₄": {"form": "a layer of C₆H₁₃S and H from HexSH, held by S–Si bonds, in which each molecule has opened one of the face's own bonds (HexSH → C₆H₁₃S* + H*)", "molecules_in_the_cell": 3, "molecules_per_nm2": 2.6, "height_Å": 6.6, "bonds_to_the_face": {"S–Si": {"for_each_molecule": 1.0, "mean_Å": 2.17}}, "share_of_the_face_hidden_from_above": 0.83, "widest_opening_from_above_Å": 3.3, "widest_opening_with_one_missing_Å": 3.1, "face's_protons_left_in_the_cell": {"N–H": 18}, "energy_of_adding_the_first_eV": {"r²SCAN+rVV10": -1.61, "rev-vdW-DF2": -1.46, "optB88-vdW": -1.68, "HSE06-D3(BJ)": -1.76, "ωB97M-V": -1.62, "spread": "0.30 eV (19%)"}, "notes_on_the_results": {"doubts": ["By r²SCAN+rVV10 this form wouldn't be taken up in 100 s at 100 Pa and then stay for a second, between 100 and 300 °C, so the layer may not form."]}}}, "precursor_on_a_full_layer": {"Ru(0001)": {"note": "These take the layer as given, though r²SCAN+rVV10 doesn't show it to stay at 150 or 250 or 350 °C.", "cell": "1.57 nm², with 280 atoms in the slab and its layer, 2×2 k-points and a cutoff of 510 eV", "not_searched": ["The clean face's reaction Ru(EtCp)₂ → Ru(EtCp)* + EtCp* wasn't searched here."], "whole_molecule": {"held_by": "no bond or hydrogen bond, going by distances", "shortest_distances_Å": {"its C to an inhibitor's H": 2.62}, "height_of_its_Ru_above_the_undisturbed_layer's_highest_heavy_atom_Å": 3.9, "bader_charge_of_the_bound_molecule_e": 0.01, "binding_energy_eV": {"r²SCAN+rVV10": -0.41, "rev-vdW-DF2": -0.35, "optB88-vdW": -0.57, "spread": "0.22 eV (54%)"}, "vibrations": "estimated", "desorption": {"log10_rate_constant_per_second": {"r²SCAN+rVV10": ["at once", "at once", "at once"], "rev-vdW-DF2": ["at once", "at once", "at once"], "optB88-vdW": [12.7, "at once", "at once"]}}}}, "Si₃N₄": "It wasn't calculated, since this layer isn't shown to stay at any of these temperatures, by any of the methods."}, "precursor_on_a_layer_with_one_molecule_missing": {"Ru(0001)": {"note": "These take the layer as given, though r²SCAN+rVV10 doesn't show it to stay at 150 or 250 or 350 °C.", "cell": "1.57 nm², with 260 atoms in the slab and its layer, 2×2 k-points and a cutoff of 510 eV", "not_searched": ["The clean face's reaction Ru(EtCp)₂ → Ru(EtCp)* + EtCp* wasn't searched here."], "whole_molecule": {"held_by": "no bond or hydrogen bond, going by distances", "shortest_distances_Å": {"its H to an inhibitor's H": 2.12}, "height_of_its_Ru_above_the_undisturbed_layer's_highest_heavy_atom_Å": 2.2, "bader_charge_of_the_bound_molecule_e": 0.01, "binding_energy_eV": {"r²SCAN+rVV10": -0.65, "rev-vdW-DF2": -0.57, "optB88-vdW": -0.86, "spread": "0.29 eV (45%)"}, "vibrations": "estimated", "desorption": {"log10_rate_constant_per_second": {"r²SCAN+rVV10": [11.9, "at once", "at once"], "rev-vdW-DF2": [12.8, "at once", "at once"], "optB88-vdW": [9.4, 11.1, 12.2], "spread": [3.4, null, null]}}}, "fastest_reaction_by_r²SCAN+rVV10_at_250_C": {"equation": "Ru(EtCp)₂ → C₁₄H₁₇Ru* + H*, by C–H scission", "doubts": ["Some of these results are doubtful; see the notes after them."], "sort": "scission of one of its C–H bonds", "lengths_at_its_top_Å": {"C–H, parting": 1.55}, "reaction_energy_eV": {"r²SCAN+rVV10": 0.21, "rev-vdW-DF2": 0.63, "optB88-vdW": 0.28, "spread": "0.42 eV (200%)"}, "vibrations": "estimated", "log10_prefactor_per_second_at_250_C": 10.5, "notes_on_the_results": {"doubts": ["By r²SCAN+rVV10 at 250 °C its H could return within a second, so its rate holds only if that H is carried off."]}}}, "Si₃N₄": "It wasn't calculated, since this layer isn't shown to stay at any of these temperatures, by any of the methods."}, "comparison": {"about": "These are calculated steps on ideal slabs, and no forecast of whether or where a film grows, even where the methods agree. A rule that we built on such steps called 22 of 50 published cases of selective deposition rightly (44%), where always saying “no selectivity” gets 25. What follows comes from the same states as the rates above. The precursor's uptake is how often an empty site gains it for at least a second. Where the bound molecule stays that long, every collision is assumed to count, less any that a calculated saddle before that state turns back. Otherwise it's the collisions times the chance of its likeliest reaction that leaves its central atom there. It has a range where a product can fall back or carry that atom off, or where the whole molecule, if it ignored its neighbours, would fill most sites but leaves within a second, as the further step that uses that state up takes a second or no time. Where r²SCAN+rVV10 has a by-product leave within that second, its calculated exit is the further step, and gives no range. By our own criterion the inhibitor stays where a lone molecule takes the layer's form within 100 s at 100 Pa, and then can't return to the gas within a second. A form that loses an H to a metal, or an acidic one to a bare metallic nitride's N or a metal's adsorbed O (whose hop to the metal is assumed), stays instead unless it's over 0.2 eV uphill in free energy, with that H adsorbed or gone as H₂ at 0.1 Pa, and always where we lack the H's energy. The layer is then taken to be complete, unless heat removes one of its molecules, or takes one over the top of a scission on a metal (other than a β hydrogen's), within a second, which may only thin it, and the precursor then has no rate. Nor has it where a form that wouldn't last crosses such a top, or loses one of two fragments other than H, sooner than it returns to the gas. Otherwise, where no form stays the surface is taken to be clean, though a few molecules may still break there, and where only another form does, whose layer wasn't calculated, the precursor has no rate. A layer is full by our own cut-off on what a further molecule gains, and a missing molecule's site is as it was before the inhibitor came. Further bonds, cross-links and reactions of a molecule's leftover ligands are left out, and only a few sorts of loss were searched. A form that has given off a by-product is assumed not to return, though on a hydroxylated oxide it might, by taking a neighbouring OH's proton.", "the_inhibitor's_fate": {"Ru(0001)": {"r²SCAN+rVV10": ["thins or decomposes", "thins or decomposes", "thins or decomposes"], "rev-vdW-DF2": ["thins or decomposes", "thins or decomposes", "thins or decomposes"], "optB88-vdW": ["thins or decomposes", "thins or decomposes", "thins or decomposes"]}, "Si₃N₄": {"r²SCAN+rVV10": ["has no known fate (its layer's energies and a lone molecule's disagree)", "has no known fate (its layer's energies and a lone molecule's disagree)", "doesn't stay"], "rev-vdW-DF2": ["has no known fate (its layer's energies and a lone molecule's disagree)", "has no known fate (its layer's energies and a lone molecule's disagree)", "doesn't stay"], "optB88-vdW": ["has no known fate (its layer's energies and a lone molecule's disagree)", "has no known fate (its layer's energies and a lone molecule's disagree)", "stays in another form"], "HSE06-D3(BJ)": ["has no known fate (its layer's energies and a lone molecule's disagree)", "has no known fate (its layer's energies and a lone molecule's disagree)", "doesn't stay"], "ωB97M-V": ["doesn't stay by the paths that were found", "doesn't stay by the paths that were found", "doesn't stay"]}}, "log10_of_the_precursor's_uptake_on_Ru(0001)_over_that_on_Si₃N₄": {"without the inhibitor": {"r²SCAN+rVV10": [24.2, 20.6, 18.1], "rev-vdW-DF2": [24.3, 20.7, 18.2], "optB88-vdW": [20.4, 17.5, 15.5], "spread": [3.9, 3.2, 2.7]}}, "at_250_C": {"the inhibitor": "By r²SCAN+rVV10, on Ru(0001) the inhibitor thins or decomposes, and on Si₃N₄ it has no known fate (its layer's energies and a lone molecule's disagree). On Ru(0001) heat breaks up a better-held molecule of the layer in very roughly 10^-6 s (C₆H₁₃S* → C₆H₁₃* + S*, +0.1 eV), though its fragments may rejoin. What that leaves can differ from the calculated gap. On Si₃N₄ the inhibitor would react in about 10^3.7 s, so a longer dose or a slightly lower barrier would leave some of it. By ωB97M-V, on Si₃N₄ it doesn't stay by the paths that were found.", "without the inhibitor": "By r²SCAN+rVV10, on Ru(0001) the precursor binds by 3.2 eV and stays, and is assumed to be taken up at every collision, which is an upper limit, as any barrier on its way in is left out. On Ru(0001) its bound state already has a bond far longer than in the gas, and so is partly reacted. On Si₃N₄ the precursor is taken up by reacting (N–H* + Ru(EtCp)₂ → N–Ru(EtCp)* + EtCpH), at under 10^-10 s⁻¹. On Si₃N₄ part of that reaction's way has no calculated top, so the rate may be too high. On Si₃N₄ that reaction may have an easier way than the one that is given, so the rate may be too low. Its calculated uptake is at least tenfold faster on Ru(0001) by all 3 methods."}}, "run_times": {"about": "Measured hours of all the calculations that this pair draws on, most of which other records share. A card is a GPU.", "programs": ["dft", "dft", "PET-MAD-S 1.6.0", "dft-python", "simple-dftd3 1.7"], "r²SCAN+rVV10": {"core_hours": 2376.67, "card_hours": 0.31}, "rev-vdW-DF2": {"core_hours": 236.8}, "optB88-vdW": {"core_hours": 331.41}, "HSE06-D3(BJ)": {"core_hours": 1.63, "card_hours": 0.09}, "ωB97M-V": {"core_hours": 3.22, "card_hours": 0.16}, "searches, and other runs": {"core_hours": 880.02, "card_hours": 0.28}}}